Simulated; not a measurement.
{"series": "Mg on B in BP", "what_changes": "the dopant's concentration, and with it the shape of its ordered array", "about": "These values are gathered from the members' own records, and the series may have further members that aren't given here. A pair of members is compared in the methods that have both. The methods disagree on it if two put it in opposite orders, each by more than any stated margin, and it's otherwise too close to tell if one is within that margin. Signs are counted likewise. A percentage is null where the mean size is within the margin. Agreement between methods doesn't show that they're right.", "quantities": [{"quantity": "free electrons for each dopant, with holes negative", "methods_and_checks": ["Plane-wave PAW calculations in VASP 6.6.1 (our patched build) of ordered supercells with the undoped lattice, on r²SCAN's structures (with rVV10 in a layered host), with no spin–orbit coupling. Our own script unfolds their bands onto the host's."], "members": [{"member": "1.56% of the B sites (6.7×10²⁰ cm⁻³)", "note": "In HSE06, r²SCAN, TASK and LAK its carriers are neither clearly free nor clearly bound. In HSE06, r²SCAN, TASK and LAK a band edge isn't well defined."}, {"member": "3.12% of the B sites (1.3×10²¹ cm⁻³)", "note": "In HSE06, r²SCAN and LAK its carriers are neither clearly free nor clearly bound. In HSE06, r²SCAN and LAK a band edge isn't well defined. In TASK it mixes so much with the band that its mass is rough.", "TASK": -1.0}, {"member": "6.25% of the B sites (2.7×10²¹ cm⁻³)", "note": "In HSE06 and LAK its carriers are neither clearly free nor clearly bound. In TASK its effect on the Fermi level is uncertain. In HSE06 and LAK a band edge isn't well defined. In TASK it mixes so much with the band that its mass is rough.", "r²SCAN": -1.0, "TASK": -1.0}]}, {"quantity": "the change in the gap between the host's band edges, at the undoped lattice, in eV", "methods_and_checks": ["Plane-wave PAW calculations in VASP 6.6.1 (our patched build) of ordered supercells with the undoped lattice, on r²SCAN's structures (with rVV10 in a layered host), with no spin–orbit coupling. Our own script unfolds their bands onto the host's. None of these functionals has the carriers' dynamical screening, which narrows a real doped crystal's gap, and only the hybrid has part of their exchange. The gap's narrowing by carriers missed our check: for Si in β-Ga₂O₃ and Zn in GaAs, HSE06 gave only about 12% of that inferred from measurements, and the meta-GGAs about 5%. For 11 isovalent dopants in tetrahedral hosts and In₂O₃, HSE06's change of gap, with the lattice free, always had the measured sign, and a median error of 0.02 eV, or 18% (15 to 34% in the meta-GGAs). It missed our check on the differences between one host's dopants. The array's shape matters. For 147 dopants in two shapes of cell, scaled to one concentration, r²SCAN's change of gap differed by a median of 0.012 eV (28% of it), and for one in ten by over 0.04 eV, or more than its own size. The edges are the host's own, at Γ and at 0.82 of the way from Γ to X, and each is the mean of any states that the dopant splits, at one k-point of the cell. Its own states, a split-off one or another valley may lie further into the gap."], "members": [{"member": "1.56% of the B sites (6.7×10²⁰ cm⁻³)", "note": "In HSE06, r²SCAN, TASK and LAK its carriers are neither clearly free nor clearly bound. In HSE06, r²SCAN, TASK and LAK a band edge isn't well defined."}, {"member": "3.12% of the B sites (1.3×10²¹ cm⁻³)", "note": "In HSE06, r²SCAN and LAK its carriers are neither clearly free nor clearly bound. In HSE06, r²SCAN and LAK a band edge isn't well defined. In TASK it mixes so much with the band that its mass is rough.", "TASK": -0.223}, {"member": "6.25% of the B sites (2.7×10²¹ cm⁻³)", "note": "In HSE06 and LAK its carriers are neither clearly free nor clearly bound. In TASK its effect on the Fermi level is uncertain. In HSE06 and LAK a band edge isn't well defined. In TASK it mixes so much with the band that its mass is rough.", "r²SCAN": -0.355, "TASK": -0.323}]}, {"quantity": "the change in the gap once the lattice is free, in eV", "methods_and_checks": ["Plane-wave PAW calculations in VASP 6.6.1 (our patched build) of ordered supercells with the undoped lattice, on r²SCAN's structures (with rVV10 in a layered host), with no spin–orbit coupling. Our own script unfolds their bands onto the host's. None of these functionals has the carriers' dynamical screening, which narrows a real doped crystal's gap, and only the hybrid has part of their exchange. The gap's narrowing by carriers missed our check: for Si in β-Ga₂O₃ and Zn in GaAs, HSE06 gave only about 12% of that inferred from measurements, and the meta-GGAs about 5%. For 11 isovalent dopants in tetrahedral hosts and In₂O₃, HSE06's change of gap, with the lattice free, always had the measured sign, and a median error of 0.02 eV, or 18% (15 to 34% in the meta-GGAs). It missed our check on the differences between one host's dopants. The array's shape matters. For 147 dopants in two shapes of cell, scaled to one concentration, r²SCAN's change of gap differed by a median of 0.012 eV (28% of it), and for one in ten by over 0.04 eV, or more than its own size. The edges are the host's own, at Γ and at 0.82 of the way from Γ to X, and each is the mean of any states that the dopant splits, at one k-point of the cell. Its own states, a split-off one or another valley may lie further into the gap. To that is added the undoped host's change of gap, in r²SCAN, under the strain that would free the doped cell."], "members": [{"member": "1.56% of the B sites (6.7×10²⁰ cm⁻³)", "note": "In HSE06, r²SCAN, TASK and LAK its carriers are neither clearly free nor clearly bound. In HSE06, r²SCAN, TASK and LAK a band edge isn't well defined."}, {"member": "3.12% of the B sites (1.3×10²¹ cm⁻³)", "note": "In HSE06, r²SCAN and LAK its carriers are neither clearly free nor clearly bound. In HSE06, r²SCAN and LAK a band edge isn't well defined. In TASK it mixes so much with the band that its mass is rough.", "TASK": -0.189}, {"member": "6.25% of the B sites (2.7×10²¹ cm⁻³)", "note": "In HSE06 and LAK its carriers are neither clearly free nor clearly bound. In TASK its effect on the Fermi level is uncertain. In HSE06 and LAK a band edge isn't well defined. In TASK it mixes so much with the band that its mass is rough.", "r²SCAN": -0.287, "TASK": -0.255}]}, {"quantity": "the lattice's mean linear strain over the dopants' density, in Å³", "methods_and_checks": ["r²SCAN in VASP 6.6.1 (our patched build): the stress of an ordered supercell, relaxed at the undoped lattice, over the host's stiffness. Against measured lattices, for 17 dopants in Si, Ge, diamond, GaAs, GaSb and two oxides, the median error in the strain over the dopants' density was 0.25 Å³, or 9%, with every sign right, which passed our check. In those oxides, Nb's in SrTiO₃ was 1% too large, and Sn's in In₂O₃ 37% too small. It has no layered host."], "members": [{"member": "1.56% of the B sites (6.7×10²⁰ cm⁻³)", "note": "In HSE06, r²SCAN, TASK and LAK its carriers are neither clearly free nor clearly bound. In HSE06, r²SCAN, TASK and LAK a band edge isn't well defined.", "r²SCAN": 6.21}, {"member": "3.12% of the B sites (1.3×10²¹ cm⁻³)", "note": "In HSE06, r²SCAN and LAK its carriers are neither clearly free nor clearly bound. In HSE06, r²SCAN and LAK a band edge isn't well defined. In TASK it mixes so much with the band that its mass is rough.", "r²SCAN": 6.19}, {"member": "6.25% of the B sites (2.7×10²¹ cm⁻³)", "note": "In HSE06 and LAK its carriers are neither clearly free nor clearly bound. In TASK its effect on the Fermi level is uncertain. In HSE06 and LAK a band edge isn't well defined. In TASK it mixes so much with the band that its mass is rough.", "r²SCAN": 6.11}]}, {"quantity": "the Fermi level's depth into the valence band, in eV", "methods_and_checks": ["Plane-wave PAW calculations in VASP 6.6.1 (our patched build) of ordered supercells with the undoped lattice, on r²SCAN's structures (with rVV10 in a layered host), with no spin–orbit coupling. Our own script unfolds their bands onto the host's. The rise of the absorption edge, or of the Fermi level over the valence edge, missed our check: for 10 donors in oxides and GaN, HSE06's was always above the measured one, by a median of 0.24 eV, or 82%, and the meta-GGAs' by 0.23 to 0.29 eV. It had the right order in 39 of the 41 pairs of one lab's samples that differ by over 0.05 eV. Between two shapes of cell, for 120 donors and acceptors in r²SCAN, the dopant's effect on the Fermi level differed by a median of 0.006 eV (2% of its depth), and for one in ten by over 0.04 eV (9%). Its effect on the mass differed by under 4% of the mass for nine in ten."], "members": [{"member": "3.12% of the B sites (1.3×10²¹ cm⁻³)", "note": "In HSE06, r²SCAN and LAK its carriers are neither clearly free nor clearly bound. In HSE06, r²SCAN and LAK a band edge isn't well defined. In TASK it mixes so much with the band that its mass is rough.", "TASK": 0.299}, {"member": "6.25% of the B sites (2.7×10²¹ cm⁻³)", "note": "In HSE06 and LAK its carriers are neither clearly free nor clearly bound. In TASK its effect on the Fermi level is uncertain. In HSE06 and LAK a band edge isn't well defined. In TASK it mixes so much with the band that its mass is rough.", "TASK": 0.492}]}, {"quantity": "the holes' optical mass, in free electron masses", "methods_and_checks": ["Plane-wave PAW calculations in VASP 6.6.1 (our patched build) of ordered supercells with the undoped lattice, on r²SCAN's structures (with rVV10 in a layered host), with no spin–orbit coupling. Our own script unfolds their bands onto the host's. The masses missed our check against measured plasma energies: for 10 pairs of host and dopant, HSE06's median error was 32%, and the meta-GGAs' 19 to 34%. In HSE06, Mo in In₂O₃ got no mass, and counts as a miss. P in Ge was within 1%, Sn in In₂O₃ about 10% too light, C in GaAs 45% too heavy, and Nb in SrTiO₃ 65% too light. Two labs' masses for Al in ZnO themselves differ by a factor of 1.8. Between two shapes of cell, for 120 donors and acceptors in r²SCAN, the dopant's effect on the Fermi level differed by a median of 0.006 eV (2% of its depth), and for one in ten by over 0.04 eV (9%). Its effect on the mass differed by under 4% of the mass for nine in ten."], "members": [{"member": "3.12% of the B sites (1.3×10²¹ cm⁻³)", "note": "In HSE06, r²SCAN and LAK its carriers are neither clearly free nor clearly bound. In HSE06, r²SCAN and LAK a band edge isn't well defined. In TASK it mixes so much with the band that its mass is rough.", "TASK": 0.444}, {"member": "6.25% of the B sites (2.7×10²¹ cm⁻³)", "note": "In HSE06 and LAK its carriers are neither clearly free nor clearly bound. In TASK its effect on the Fermi level is uncertain. In HSE06 and LAK a band edge isn't well defined. In TASK it mixes so much with the band that its mass is rough.", "TASK": 0.462}]}, {"quantity": "the holes' optical mass over that of the undoped host's rigid bands with as many, less one, in %", "methods_and_checks": ["Plane-wave PAW calculations in VASP 6.6.1 (our patched build) of ordered supercells with the undoped lattice, on r²SCAN's structures (with rVV10 in a layered host), with no spin–orbit coupling. Our own script unfolds their bands onto the host's. Between two shapes of cell, for 120 donors and acceptors in r²SCAN, the dopant's effect on the Fermi level differed by a median of 0.006 eV (2% of its depth), and for one in ten by over 0.04 eV (9%). Its effect on the mass differed by under 4% of the mass for nine in ten."], "members": [{"member": "3.12% of the B sites (1.3×10²¹ cm⁻³)", "note": "In HSE06, r²SCAN and LAK its carriers are neither clearly free nor clearly bound. In HSE06, r²SCAN and LAK a band edge isn't well defined. In TASK it mixes so much with the band that its mass is rough.", "TASK": 20.0}, {"member": "6.25% of the B sites (2.7×10²¹ cm⁻³)", "note": "In HSE06 and LAK its carriers are neither clearly free nor clearly bound. In TASK its effect on the Fermi level is uncertain. In HSE06 and LAK a band edge isn't well defined. In TASK it mixes so much with the band that its mass is rough.", "TASK": 16.0}]}]}